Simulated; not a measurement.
{"formula": "ScAu2In", "space_group": "Fm-3m", "property": "relaxed structure and formation energy", "method": {"name": "r²SCAN", "program": "our DFT code", "known_error": "On alloys and other crystals with few anions or none in our tests, it missed measured formation enthalpies by 0.05 eV per atom and volumes by 1.5% on average."}, "notes": ["A learned potential took the relaxation's first steps, and DFT finished it. No distortion of lower symmetry was looked for, except any that an order of spins or orbitals brings, so the crystal may be unstable against one.", "The values with spin–orbit coupling rest on a further run, with no atom moved. All the others leave it out. In our tests on six compounds, our DFT code and VASP differed by 0.01 eV per atom on average in the coupling's effect on the formation energy.", "The hull is built from a list of measured and predicted phases of these elements, in the same method. Most of those were relaxed by a learned potential and then loosely by DFT, which in a few left the potential's cell as it was.", "In our tests the cohesive energies of 22 transition metals missed by 0.4 eV per atom on average, and a compound carries its elements' errors in proportion.", "The states at the Fermi level are averaged over about 0.1 eV.", "The formation energy is relative to hcp Sc (ferromagnetic in r²SCAN, unlike the real metal; the moments lower it by about 40 meV per atom), fcc Au and tetragonal In.", "Our list of phases has no other structure of this formula, so none was compared."], "values": {"formation_energy_eV_per_atom": -0.685, "energy_above_hull_meV_per_atom": 17, "cohesive_energy_eV_per_atom": 4.0, "band_gap_eV": 0.0, "states_at_fermi_level_per_eV_per_atom": 0.43, "unenhanced_sommerfeld_coefficient_mJ_per_K2_per_mol_of_atoms": 1.01, "density_g_per_cm3": 12.02, "volume_Å3_per_atom": 19.12, "magnetic_order": "none", "formation_energy_with_spin_orbit_eV_per_atom": -0.698, "band_gap_with_spin_orbit_eV": 0.0, "states_at_fermi_level_with_spin_orbit_per_eV_per_atom": 0.44, "dimensions_of_bonding": 3, "is_polar": false, "nearest_neighbours_Å": {"Au–In": 2.92, "Sc–Au": 2.92}, "neighbours": {"Sc": "8 Au at 2.92 Å and 6 In at 3.37 Å", "Au": "4 In at 2.92 Å, 4 Sc at 2.92 Å and 6 Au at 3.37 Å", "In": "8 Au at 2.92 Å and 6 Sc at 3.37 Å"}, "lowest_mixture_of_other_formulas": [{"formula": "ScAu2", "space_group": "I4/mmm", "share_of_atoms": 0.5, "formation_energy_eV_per_atom": -0.874, "structure_is_from": "the Materials Project"}, {"formula": "AuIn2", "space_group": "Fm-3m", "share_of_atoms": 0.25, "formation_energy_eV_per_atom": -0.312, "structure_is_from": "the Materials Project"}, {"formula": "ScAuIn", "space_group": "P-62c", "share_of_atoms": 0.25, "formation_energy_eV_per_atom": -0.748, "structure_is_by_analogy": true}], "energy_above_that_mixture_meV_per_atom": 17}, "measured": ["Measured at an unlisted temperature: a = 6.692 Å (Dwight and Kimball, Journal of the Less Common Metals, 1987; COD 1510427). The relaxed volume is 2.1% larger.", "Measured: volume 18.73 Å³/atom (diffraction)."], "structure": {"cell": {"a": 6.738}, "sites": [["Sc", "4a", 0, 0, 0], ["Au", "8c", 0.25, 0.25, 0.25], ["In", "4b", 0.5, 0.5, 0.5]], "relaxed_in": "r²SCAN", "before_relaxation": {"source": "a measured one from the Crystallography Open Database", "space_group": "Fm-3m", "cell": {"a": 6.692}, "sites": [["Sc", "4a", 0, 0, 0], ["Au", "8c", 0.25, 0.25, 0.25], ["In", "4b", 0.5, 0.5, 0.5]]}}, "notes_on_the_results": {"notes": ["The relaxed crystal is itself among the listed phases, one from the Materials Project, and the Materials Project or the COD lists a sample in its space group.", "No lower state came from starting with parallel or opposed spins."]}, "run_times": {"relaxation_and_ground_state": ["Our DFT code, r²SCAN single point, 7 runs: from 2 s (4 atoms, 432 k-points, light settings) to 25 s (4 atoms, 432 k-points, spin-polarised, light settings) on 4 vCPUs, summing to 64 s.", "Our DFT code, r²SCAN single point (8 atoms, 256 k-points, spin-polarised, light settings): 7 s on 16 vCPUs (Intel Xeon).", "Our DFT code, r²SCAN relaxation, 2 runs (4 atoms): 8 s (8×8×8 k-mesh, 5 steps) and 37 s (14×14×14 k-mesh, 4 steps) on 4 vCPUs (Intel Xeon).", "Our DFT code, r²SCAN single point with band energies (4 atoms, 8×8×8 k-mesh, bands at 108 k-points): 6 s on 4 vCPUs (Intel Xeon Platinum 8488C).", "Our DFT code, r²SCAN single point with density of states (4 atoms, 12×12×12 k-mesh): 6 s on 4 vCPUs (Intel Xeon 6975P-C).", "Our DFT code, r²SCAN+SOC single point with density of states (4 atoms, 12×12×12 k-mesh): 4 s on one H100 GPU.", "Together these used 9.9 vCPU-minutes and 4 s of an H100."]}}